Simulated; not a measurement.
{"formula": "Zr3Al", "space_group": "Pm-3m", "property": "relaxed structure and ground state", "method": {"name": "r²SCAN", "program": "VASP 6.6.1", "in_general": "The crystal is relaxed with density functional theory in VASP, a plane-wave PAW code, using r²SCAN, a meta-GGA functional, with spin. DFT starts from a learned potential's guess (PET-MAD or PET-OMat) where that lies near the starting structure, and from the starting structure too where the guess goes far. A few collinear magnetic orders are tried wherever a moment survives, and the relaxation keeps the starting symmetry unless such an order lowers it. All this is at 0 K, for perfectly ordered crystals, without zero-point energy, spin–orbit coupling, a Hubbard U or long-range dispersion forces. VASP gives the energies, forces and stresses, and our own optimiser moves the atoms and the cell, with the stress corrected for the finite cutoff."}, "values": {"volume_Å3_per_atom": 20.96, "density_g_per_cm3": 5.96, "formation_energy_eV_per_atom": -0.309, "cohesive_energy_eV_per_atom": 5.47, "band_gap_eV": 0.0, "magnetic_order": "none"}, "structure": {"cell": {"a": 4.377}, "sites": [["Zr", "3c", 0, 0.5, 0.5], ["Al", "1a", 0, 0, 0]], "relaxed_in": "r²SCAN", "starting_structure": "a calculated one from the Materials Project", "before_relaxation": {"space_group": "Pm-3m", "cell": {"a": 4.377}, "sites": [["Zr", "3c", 0, 0.5, 0.5], ["Al", "1a", 0, 0, 0]]}}, "notes_on_the_results": {"notes": ["Relaxed Zr₃Al: space group Pm-3m, 4 atoms in the primitive cell, 20.96 Å³ per atom, 5.96 g/cm³", "Neighbours: Zr has 8 Zr at 3.09 Å and 4 Al at 3.09 Å [cuboctahedron]. Al has 12 Zr at 3.09 Å [cuboctahedron].", "Formation energy: −0.309 eV per atom, from ω-Zr (space group P6/mmm, lower in r²SCAN than its usual form) and fcc Al (space group Fm-3m).", "Magnetism: no moments. No lower state came from starting with parallel or opposed spins.", "Band gap (r²SCAN): none, so it is a metal. The density of states at the Fermi level, averaged over about 0.1 eV, is 0.69 per eV per atom."]}, "run_times": {"this_calculation": ["VASP, r²SCAN single point, 9 runs (light settings): from 25 s (4 atoms, 250 k-points) to 4.2 min (8 atoms, 216 k-points, spin-polarised) on 4 vCPUs (AMD EPYC), summing to 16 min.", "The learned potential PET-OMat, finite-difference Hessian to precondition DFT's relaxation, 2 runs (4 atoms): 9 to 13 s each on 4 vCPUs (AMD EPYC).", "VASP, r²SCAN relaxation, 2 runs (4 atoms, 2 steps): 84 s (256 k-points) and 2.3 min (1,372 k-points) on 4 vCPUs (AMD EPYC).", "VASP, r²SCAN single point with band energies (4 atoms, 9×9×9 k-mesh, bands at 68 k-points): 1.8 min on 4 vCPUs (AMD EPYC).", "Together these used 86 vCPU-minutes."]}}